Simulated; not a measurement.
{"formula": "Ag2Ga2Te3Se", "space_group": "C2", "property": "point defect", "of": {"defect": "Ag vacancy"}, "method": {"name": "DD-RSH-CAM supercell at one k-point, with the atoms held where r²SCAN+rVV10 left them after a search in PBEsol, and corrected for its size", "program": "VASP 6.6.1, with our DFT code for the band gap and the permittivities, and pydefect 0.10.1 for the correction", "known_error": "This sort of defect wasn't checked systematically, but donors' levels deeper than 0.1 eV were 0.4 eV from measured ones on average, and anion vacancies' 0.2 eV."}, "notes": ["Charges from +1 to −1 were calculated, in a supercell of 48 atoms whose images lie 11.6 Å apart. There, at one mean-value k-point, away from Γ, VASP relaxed six defect structures with PBEsol, and then, with r²SCAN+rVV10, the best at each charge that the defect held. A relaxation stops, often at its first step in the second functional, once it is predicted to gain under 4 meV more in the first or 8 meV in the second, and that gain is counted. One that runs out of steps may have up to 50 meV left. The size correction (after Kumagai and Oba) uses a static permittivity of 11.6 to 12.0 by axis.", "A shallow level's depth isn't the hybrid's own, since the model takes its mass and permittivity from the study in r²SCAN.", "The remaining notes are on the crystal's structure and ground state.", "r²SCAN+rVV10 puts Cu's and Ag's filled d levels too high, so such a compound's gap is typically 0.6 to 1.1 eV too narrow, and can close.", "With spin–orbit coupling a gap in r²SCAN+rVV10 is usually too narrow, so it needn't be nearer the real one than the gap without."], "caution": "Some of these results are doubtful; see the notes after them.", "values": {"host_band_gap_eV": 1.57, "stable_charges": [0, -1], "transition_levels": [{"charges": "0/-1", "above_valence_band_eV": 0.03, "below_conduction_band_eV": 1.54, "kind": "shallow acceptor"}]}, "structure": {"cell": {"a": 13.197, "b": 6.291, "c": 6.198, "beta": 117.02}, "sites": [["Ag", "4c", 0.1179, 0, 0.857], ["Ga", "4c", 0.1218, 0.4778, 0.3822], ["Te", "2a", 0, 0.7118, 0], ["Te", "4c", 0.2499, 0.7345, 0.7341], ["Se", "2b", 0, 0.2663, 0.5]], "relaxed_in": "r²SCAN+rVV10", "starting_structure": "a calculated one from the Open Quantum Materials Database"}, "ground_state": {"method": "r²SCAN+rVV10", "program": "our DFT code", "energy_above_hull_meV_per_atom": 9, "magnetic_order": "none"}, "notes_on_the_results": {"notes": ["VASP then ran DD-RSH-CAM on two of the defect's structures and on the perfect cell, with the atoms held. Those are the states that were stable in r²SCAN or might become so, and the hybrid hasn't tested any other charge. The valence-band top is the perfect cell's highest level, moved by r²SCAN's step from its k-point to the true top, and the gap of 1.6 eV is DD-RSH-CAM's by our DFT code. These values leave out spin–orbit coupling, which narrows the ground state's gap by 0.14 eV. DD-RSH-CAM's share of exact exchange falls from 100% at short range to 11% at long range, which is the inverse of the crystal's electronic permittivity, and is half way between at 0.4 Å.", "As the Fermi level rises through the gap, the defect's charge goes from 0 to −1. (0/−1) is shallow: no deeper state of its hole was found, and a hydrogen-like model with a calculated band mass of 0.3 free-electron masses binds it by roughly 0.03 eV. No positive state was found to be stable in the gap.", "Counting from the valence-band top, the study from r²SCAN+rVV10's energies, in HSE06's gap of 1.3 eV, has (0/−1) shallow, about 0.03 eV from the valence-band top by a hydrogen-like model.", "At a charge of −1, its nearest Se (at first 2.65 Å away) moves about 0.2 Å inwards, and its 3 nearest Te (at first 2.76 to 2.78 Å away) move about 0.25 Å inwards.", "In DD-RSH-CAM some of the charge is in a band at a charge of 0, so that state is left out.", "These further numbers aren't settled. A state at a charge of 0 isn't counted, since some of the charge is in a band. If it is counted, then by DD-RSH-CAM's own states, at 0 and −1, (0/−1) lies 0.09 eV above the valence-band top. The energy of so spread a hole depends on the cell. At its one k-point, the perfect crystal's highest filled level lies 0.18 eV below the valence-band top, and the hole gains up to 0.18 eV by exchange with itself."]}, "run_times": {"this_property": ["Our DFT code, r²SCAN DFPT permittivity and Born charges with their ground state (8 atoms, 180 k-points, further k-points of its own for the field's response): 3.7 min on 16 vCPUs (AMD EPYC).", "Our DFT code, RPA@r²SCAN dielectric matrix at one q-point with its ground state (8 atoms, 4 k-points, 956 empty bands, 150 eV screening cutoff): 22 s on 16 vCPUs (AMD EPYC).", "Our DFT code, DD-RSH-CAM single point (8 atoms, 75 k-points): 2.4 min on 16 vCPUs (AMD EPYC).", "Our DFT code, DD-RSH-CAM's screened stand-in single point with band energies (8 atoms, 75 k-points, bands at 1 k-point): 2.8 min on 16 vCPUs (AMD EPYC).", "Our DFT code, r²SCAN single point, 2 runs (8 atoms): 12 s (48 k-points) and 27 s (180 k-points) on 4 vCPUs (AMD EPYC).", "Our DFT code, r²SCAN single point with band energies (8 atoms, 120 k-points, bands at 157 k-points): 16 s on 16 vCPUs (AMD EPYC).", "Our DFT code, r²SCAN single point with band energies, 2 runs (8 atoms): 22 s (120 k-points, bands at 5 k-points) and 23 s (75 k-points, bands at 4 k-points) on 4 vCPUs (AMD EPYC).", "Our DFT code, HSE06 single point with band energies (8 atoms, 75 k-points, bands at 1 k-point): 2.2 min on 16 vCPUs (AMD EPYC).", "Our DFT code, HSE06 single point (8 atoms, 75 k-points): 2.1 min on 16 vCPUs (AMD EPYC).", "Our DFT code, r²SCAN DFPT Γ-point phonons, permittivity and Born charges with their ground state (8 atoms, 180 k-points, further k-points of its own for the field's response): 4.6 min on 16 vCPUs (AMD EPYC).", "pydefect, finite-size charge corrections, 6 runs: 2 s each on 4 vCPUs, summing to 12 s.", "Its runs, timed or not, include those on the perfect crystal, and the semilocal search for the defect's structures."]}}